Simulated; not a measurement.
{"formula": "Cr3Co2Ga2", "space_group": "R3m", "property": "band gap", "method": {"name": "HSE06, without phonons or spin–orbit coupling", "program": "dft", "known_error": "In our tests HSE06 closed several narrow gaps, of up to 0.3 eV, and an optical one of 0.75 eV. A zero can also be false where the real crystal has a lower symmetry."}, "notes": ["The remaining notes are on the crystal's structure and ground state.", "r²SCAN puts the magnetic metals Cr, Fe and Co too low in energy beside many of their compounds, so one that has been made can seem unstable, most of all where that element is among its competing phases.", "r²SCAN can give a metal moments that are too large, or that the real one lacks, and can choose the wrong order.", "r²SCAN's large moments on Cr made several metals' volumes over 5% too large in our tests."], "caution": "The crystal's structure or ground state is in some doubt; see the notes after the results.", "values": {"band_gap_eV": 0.0}, "structure": {"cell": {"a": 4.093, "c": 18.027}, "sites": [["Cr", "3a", 0, 0, 0], ["Cr", "3a", 0, 0, 0.2768], ["Cr", "3a", 0, 0, 0.5703], ["Co", "3a", 0, 0, 0.1387], ["Co", "3a", 0, 0, 0.711], ["Ga", "3a", 0, 0, 0.4196], ["Ga", "3a", 0, 0, 0.8501]], "relaxed_in": "r²SCAN", "starting_structure": "a calculated one from the Open Quantum Materials Database"}, "ground_state": {"method": "r²SCAN", "program": "dft", "energy_above_hull_meV_per_atom": 71, "band_gap_eV": 0.0, "magnetic_order": "antiferromagnetic", "kind_of_order_is_decided_in_this_method": false}, "notes_on_the_results": {"notes": ["The remaining notes are on the crystal's structure and ground state.", "The magnetic order is undecided, since the lowest states are too close to rank with confidence."]}, "run_times": {"this_property": ["HSE06 single point with band energies (14 atoms, 100 k-points, bands at 5 k-points, spin-polarised): 3.1 min on 16 vCPUs (Intel Xeon).", "HSE06 single point (14 atoms, 100 k-points, spin-polarised): 1.9 min on 16 vCPUs (Intel Xeon).", "Together these used 80 vCPU-minutes."]}}